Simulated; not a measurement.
{"formula": "K2Tl2IrO6", "space_group": "C2/m", "property": "plasma frequency and Fermi velocity", "method": {"name": "r²SCAN", "program": "The DFT code and BoltzTraP2 26.3.1", "known_error": "In our tests on 28 metals, its plasma frequencies missed the measured ones by 13% in the median and were mostly too high, most of all in the magnets Fe and FeSn, at 1.7 and 2.6 times the measured."}, "notes": ["BoltzTraP2 interpolated the bands from 2542 irreducible k-points. The sums over the Fermi surface are at 300 K, without spin–orbit coupling. The plasma frequency is Drude's, unscreened. All electrons are taken to have one mean free path λ, which isn't calculated. Correlations that make electrons heavier are left out.", "These are the figures of the magnetic order that is given, and can change much with that order.", "The remaining notes are on the crystal's structure and ground state.", "Without a U, r²SCAN can turn an insulating oxide or halide with moments into a metal.", "The magnetic orders were compared without spin–orbit coupling, which is strong on Ir, and can change which is lowest.", "r²SCAN can give a metal moments that are too large, or that the real one lacks, and can choose the wrong order."], "caution": "The crystal's structure or ground state is in some doubt; see the notes after the results.", "structure": {"cell": {"a": 5.912, "b": 9.949, "c": 6.386, "beta": 108.29}, "sites": [["K", "4g", 0, 0.1721, 0], ["Tl", "4h", 0, 0.3363, 0.5], ["Ir", "2c", 0, 0, 0.5], ["O", "4i", 0.2209, 0, 0.3226], ["O", "8j", 0.2021, 0.1446, 0.6777]], "relaxed_in": "r²SCAN", "starting_structure": "a calculated one from the Alexandria database"}, "values": {"plasma_frequency_eV": 1.33, "rms_fermi_velocity_1e5_m_per_s": 1.98, "resistivity_times_mean_free_path_1e-16_ohm_m2": 68.0, "lowest_plasma_frequency_eV": 0.2, "highest_plasma_frequency_eV": 1.72, "resistivity_times_mean_free_path_along_best_axis_1e-16_ohm_m2": 39.1, "resistivity_times_mean_free_path_along_worst_axis_1e-16_ohm_m2": null, "spin_polarisation_of_current_percent": -100}, "ground_state": {"method": "r²SCAN", "program": "dft", "energy_above_hull_meV_per_atom": 0, "magnetic_order": "ferromagnetic", "kind_of_order_is_decided_in_this_method": false}, "notes_on_the_results": {"notes": ["The plasma frequency is 1.72 eV along a, 1.52 along b and 0.20 normal to the ab plane, with a root mean square of 1.33.", "The resistivity times λ is 39.1 × 10⁻¹⁶ Ω m² along a, 56.1 along b and 1500 normal to the ab plane, with a harmonic mean of 68.0. A product of over 999 isn't given as a value, since it is only rough, and the k-mesh's noise can make it far too low.", "The mean plasma frequency is 0.00 eV for the majority spin and 1.33 eV for the minority spin, which add in squares. In these sums the two spins have 0.00 and 0.28 states per eV and atom. With one relaxation time, the current's spin polarisation is 100%, in favour of the minority spin.", "The remaining notes are on the crystal's structure and ground state.", "The magnetic order is undecided, since the lowest states are too close to rank with confidence.", "The ground state's Fermi level lies about 0.4 eV below a gap of about 0.3 eV, with 1 hole between them for every 11 atoms."]}, "run_times": {"this_property": ["r²SCAN single point with band energies, 9 runs (11 atoms, 576 k-points, spin-polarised): from 18 s (bands at 320 k-points) to 82 s (bands at 847 k-points) on 16 vCPUs, summing to 5.1 min.", "BoltzTraP2, band interpolation and Boltzmann transport, 4 runs (11 atoms, 4 bands): from 3 s (129 irreducible k-points) to 26 s (2,542 irreducible k-points) on 4 vCPUs (Intel Xeon), summing to 38 s.", "Together these used 84 vCPU-minutes."]}}